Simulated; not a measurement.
{"title": "The resistivity that dilute Cu adds to Al3Sc", "method": "Plane-wave PAW DFT in our DFT code, at 570 eV with a Fermi–Dirac smearing of 0.1 eV. In a small cell of 64 sites, r²SCAN relaxed each defect from one or more shaken starts with no symmetry, and the lowest end was searched for lower electronic and magnetic states in each functional but LAK, which is run without spin, and only where r²SCAN finds no moment. A moment that gains under 0.01 eV is dropped. That form, and up to two within 0.2 eV of it, were then relaxed with their symmetry held in a large cell of 216 sites at the crystal's own lattice, which chose between them. The resistivity is that of a lone defect in the infinite metal, to all orders in the large cell's self-consistent potential (on 4×4×4 k-points), and is averaged over its equivalent sites and orientations. One at.% is one defect for each 100 of the crystal's atoms. PBEsol, RPBE and LAK take the same structure, scaled to their own volume of the crystal. It's the cold, dilute limit, with no phonons, clusters or Kondo effect, and with no spin–orbit coupling unless that is named.", "our tests": "In our r²SCAN tests on about ten symmetric defects in six good metals, a denser mesh or a smearing of 0.04 eV changed the resistivity by at most 2%, and a cell of half the size by at most 4% (or 5% for one very weak scatterer). On 28 impurities' places, about twice as many fresh starts of the same kinds found nothing lower by more than about 0.01 eV, but other kinds of start often did. The functionals' spread is no bound on the error. Where H, B, C, N, O, F, P, S, Cl or Ar stands for a host atom, it was also searched from farther off that site. That found a lower form or pair at about one site in five, as their records say. Other guests had that search only in a few roomy hosts. About 600 of the searched sites also had a wider search in VASP, which led to a still lower form or pair at about 4% of them, so some of the rest probably have one too.", "lab check": "This method passed its lab check on elemental metals. The main method differed from the measured residual resistivities of 67 solutes and vacancies, in 12 elemental metals, by 30% on average, where our limit for passing is 35%. The 6 vacancies were off by a factor of 1.6 on average (5 too high), and the 12 solutes in cobalt by a factor of 1.6 on average (11 too low). The worst was a magnetic solute, too low by a factor of 4.9 in r²SCAN, but within a quarter in three other functionals. The main method differed from 6 less certain values, among them Ru's only two, by a factor of 2.3 on average. We found no measurement for Rh, Ir or a compound.", "host": {"formula": "Al3Sc", "structure": "L12", "space group": "Pm-3m (221)", "a, b and c in r²SCAN, Å": [4.087, 4.087, 4.087]}, "defects": [{"defect": "Cu on the Sc site", "the added resistivity in the dilute limit, in µΩ·cm per at.%, as a mean over directions": {"r²SCAN": 17.7, "PBEsol": 19.1, "RPBE": 18.6, "LAK": 16.7}, "the methods' range, as % of their mean": 13, "that resistivity from the small cell, in r²SCAN": {"relaxed": 16.1, "with the host's atoms left on their sites": 14.9}, "the relaxed defect, in r²SCAN": {"nearest atoms' distances from it, Å (and those of their sites in the perfect crystal)": ["4 Al at 2.55 (2.56)", "4 Al at 2.85 (2.93)", "4 Al at 3.18 (3.26)"], "largest move of a host atom, Å": 0.09, "distance from the site's middle, Å": 0.5, "swelling of the crystal at a fixed number of sites, Å³, from the stress": -4.4, "Bader charge, e": -0.96, "host atoms' median Bader charges, e": {"Sc": 1.26, "Al": -0.42}}, "search": {"starts": 1}}, {"defect": "Cu on the Al site", "the added resistivity in the dilute limit, in µΩ·cm per at.%, as a mean over directions": {"r²SCAN": 4.08, "PBEsol": 3.92, "RPBE": 3.81, "LAK": 4.23}, "the methods' range, as % of their mean": 10, "that resistivity from the small cell, in r²SCAN": {"relaxed": 4.17, "with the host's atoms left on their sites": 4.85}, "the relaxed defect, in r²SCAN": {"nearest atoms' distances from it, Å (and those of their sites in the perfect crystal)": ["8 Al at 2.82 (2.89)", "4 Sc at 2.92 (2.89)"], "largest move of a host atom, Å": 0.07, "swelling of the crystal at a fixed number of sites, Å³, from the stress": -3.9, "Bader charge, e": -0.93, "host atoms' median Bader charges, e": {"Sc": 1.26, "Al": -0.42}}, "search": {"starts": 1}}], "where it sits": {"about": "Each place's energy over the lowest one's, in eV, with any host atom that it replaces returned to the crystal. Vibrations are left out, and this doesn't say how much dissolves. The energies depend on the host's chemical potentials, and are given at the two outer bounds, where one of its own point defects costs nothing. A compound that forms a second phase first can stop an eV or more short of either. A functional is left out if those defects lack it, or if in it they would form by themselves. A place that is lowest at both bounds is lowest at any composition, and otherwise these don't settle it.", "at the bound that is rich in Al": {"on the Sc site": {"r²SCAN": 0.06, "PBEsol": 0.0, "RPBE": 0.07}, "on the Al site": {"r²SCAN": 0.0, "PBEsol": 0.05, "RPBE": 0.0}}, "at the bound that is rich in Sc": {"on the Sc site": {"r²SCAN": 3.52, "PBEsol": 3.33, "RPBE": 3.04}, "on the Al site": {"r²SCAN": 0.0, "PBEsol": 0.0, "RPBE": 0.0}}, "halfway between those": {"on the Sc site": {"r²SCAN": 1.79, "PBEsol": 1.64, "RPBE": 1.56}, "on the Al site": {"r²SCAN": 0.0, "PBEsol": 0.0, "RPBE": 0.0}}}, "series": ["The resistivity of Cu in place of an atom in conductors for wiring", "The resistivity of foreign atoms on the Sc site of Al3Sc", "The resistivity of foreign atoms on the Al site of Al3Sc"], "structures, in r²SCAN": {"crystal": {"primitive vectors, Å": [[4.0871, 0.0, 0.0], [0.0, 4.0871, 0.0], [0.0, 0.0, 4.0871]], "atoms, Å": ["Sc 0 0 0", "Al 0 2.0435 2.0435", "Al 2.0435 0 2.0435", "Al 2.0435 2.0435 0"], "supercell, in primitive vectors": [[3, 0, 3], [0, 3, 3], [-3, 0, 3]]}, "Cu on the Sc site": {"place in the crystal, Å": [0.0, 0.0, 0.0], "nearest atoms, from there": ["Cu 0 0.497 0", "Al 1.981 -0.002 1.981", "Al 1.981 -0.002 -1.981", "Al -1.981 -0.002 -1.981", "Al -1.981 -0.002 1.981", "Al -1.982 -1.995 0", "Al 0 -1.995 -1.982", "Al 0 -1.995 1.982", "Al 1.982 -1.995 0", "Al 0 2.032 2.042", "Al 2.042 2.032 0", "Al 0 2.032 -2.042", "Al -2.042 2.032 0", "Sc 0 4.1 0", "Sc 4.105 -0.001 0", "Sc 0 -0.001 4.105", "Sc 0 -0.001 -4.105", "Sc -4.105 -0.001 0", "Sc 0 -4.111 0"]}, "Cu on the Al site": {"place in the crystal, Å": [0.0, 2.044, 2.044], "nearest atoms, from there": ["Cu 0 0 0", "Al -1.994 0 1.995", "Al 1.994 -1.995 0", "Al 1.994 0 -1.995", "Al 1.994 0 1.995", "Al 1.994 1.995 0", "Al -1.994 -1.995 0", "Al -1.994 0 -1.995", "Al -1.994 1.995 0", "Sc 0 -2.061 -2.061", "Sc 0 -2.061 2.061", "Sc 0 2.061 2.061", "Sc 0 2.061 -2.061", "Al 0 0 4.079", "Al 0 0 -4.079", "Al 0 4.079 0", "Al 0 -4.079 0", "Al 4.095 0 0", "Al -4.095 0 0", "Sc 4.077 -2.038 -2.038", "Sc 4.077 2.038 -2.038", "Sc 4.077 2.038 2.038", "Sc -4.077 -2.038 2.038", "Sc 4.077 -2.038 2.038", "Sc -4.077 -2.038 -2.038", "Sc -4.077 2.038 -2.038", "Sc -4.077 2.038 2.038"]}}, "run_times": ["r²SCAN relaxation of the perfect crystal in our DFT code (4 atoms): 6 s on 8 vCPUs (AMD EPYC).", "r²SCAN relaxations from several starts, without symmetry, in our DFT code, 2 runs (64 atoms): 296 to 393 s each on 16 vCPUs (AMD EPYC).", "r²SCAN search for lower electronic states in our DFT code, 2 runs (64 atoms): 268 to 280 s each on 16 vCPUs (AMD EPYC).", "PBEsol stresses of the perfect crystal, for its volume, in our DFT code (4 atoms): 9 s on 8 vCPUs (AMD EPYC).", "PBEsol search for lower electronic states in our DFT code, 2 runs (64 atoms): 98 to 134 s each on 16 vCPUs (AMD EPYC).", "RPBE stresses of the perfect crystal, for its volume, in our DFT code (4 atoms): 8 s on 8 vCPUs (AMD EPYC).", "RPBE search for lower electronic states in our DFT code, 2 runs (64 atoms): 102 to 117 s each on 16 vCPUs (AMD EPYC).", "r²SCAN relaxation in our DFT code, 2 runs (216 atoms): 119 to 323 s each on 16 vCPUs (AMD EPYC).", "r²SCAN residual resistivity in our DFT code, 6 runs (64 to 216 atoms): 57 to 548 s each on 16 vCPUs (AMD EPYC).", "PBEsol residual resistivity in our DFT code, 2 runs (216 atoms): 343 to 379 s each on 16 vCPUs (AMD EPYC).", "RPBE residual resistivity in our DFT code, 2 runs (216 atoms): 275 to 376 s each on 16 vCPUs (AMD EPYC).", "LAK stresses of the perfect crystal, for its volume, in our DFT code (4 atoms): 9 s on 8 vCPUs (AMD EPYC).", "LAK residual resistivity in our DFT code, 2 runs (216 atoms): 428 to 506 s each on 16 vCPUs (AMD EPYC).", "r²SCAN single point on the perfect supercell in our DFT code, 2 runs (64 to 216 atoms): 6 to 18 s each on 16 vCPUs (AMD EPYC).", "PBEsol single point on the perfect supercell in our DFT code (216 atoms): 18 s on 16 vCPUs (AMD EPYC).", "RPBE single point on the perfect supercell in our DFT code (216 atoms): 18 s on 16 vCPUs (AMD EPYC).", "r²SCAN stresses of the perfect crystal, for its volume, in our DFT code (4 atoms): 10 s on 8 vCPUs (AMD EPYC)."]}